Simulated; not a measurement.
{"formula": "TiVCrFe", "space_group": "P4mm", "property": "Bader charges", "method": {"name": "r²SCAN, with Bader's analysis of the density", "program": "our DFT code", "known_error": "In our tests on over 100 crystals, our DFT code's and VASP's mean charges of an element differed by 0.01 e in the median, and by about 0.3 e at most, in perchlorates, where our DFT code's match a calculation with all the electrons."}, "notes": ["A Bader charge is not an oxidation state: in a salt it's usually smaller, and in an alloy it also counts how the atoms share the space.", "Our own script averages the atoms' charges, and gives any maximum of the density on a bond between two like atoms of a non-metal or metalloid to those atoms.", "Electrons between the atoms, as in an electride, count as an atom's unless the density has a maximum there.", "The remaining notes are on the crystal's structure and ground state.", "r²SCAN puts the magnetic metals Cr, Fe and Co too low in energy beside many of their compounds, so one that has been made can seem unstable, most of all where that element is among its competing phases.", "r²SCAN can give a metal moments that are too large, or that the real one lacks, and can choose the wrong order."], "values": {"mean_charges_e": {"Ti": 1.09, "V": 0.6, "Cr": -0.63, "Fe": -1.07}, "mean_basin_volumes_Å3": {"Ti": 10.5, "V": 11.3, "Cr": 15.2, "Fe": 16.1}}, "structure": {"cell": {"a": 2.979, "c": 5.974}, "sites": [["Ti", "1a", 0, 0, 0], ["V", "1a", 0, 0, 0.4966], ["Cr", "1b", 0.5, 0.5, 0.7372], ["Fe", "1b", 0.5, 0.5, 0.2605]], "relaxed_in": "r²SCAN", "starting_structure": "a calculated one from the Alexandria database"}, "ground_state": {"method": "r²SCAN", "program": "our DFT code", "energy_above_hull_meV_per_atom": 56, "magnetic_order": "ferrimagnetic"}, "run_times": {"this_property": ["Our DFT code, r²SCAN single point with Bader charges (4 atoms, 3,872 k-points, spin-polarised): 3.3 min on 4 vCPUs (Intel Xeon)."]}}